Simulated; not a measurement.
{"formula": "Ge2ON2", "space_group": "Cmc2_1", "property": "dielectric response", "method": {"name": "r²SCAN perturbation theory, at 0 K", "program": "our DFT code", "known_error": "In our tests against measurements, in r²SCAN, electronic permittivities of main-group and closed-shell compounds were typically 4% too high (65 crystals), and static ones under 20 were 4% off (85, mostly measured at room temperature)."}, "notes": ["The indices and the reflectance, at normal incidence, hold well below the gap and above the vibrations, and the polarisability is by Clausius and Mossotti's relation. A single permittivity is a mean over directions, and the single index and the reflectance follow from the mean electronic permittivity. The principal indices are listed lowest first, and the birefringence is their spread.", "Tensors have x along a and y in the plane of a and b, and a Born tensor is that of the atom at its site's listed position, with a row for each direction of the field.", "The listed frequencies are harmonic, at Γ and transverse, with each degenerate set given once. Stability away from Γ wasn't calculated.", "The static permittivity is for a cell that keeps its shape, so it leaves out any part from a piezoelectric strain.", "The remaining notes are on the crystal's structure and ground state.", "The gap in r²SCAN is typically 20 to 30% too narrow, by our tests."], "caution": "The crystal's structure or ground state is in some doubt; see the notes after the results.", "structure": {"cell": {"a": 9.33, "b": 5.775, "c": 5.124}, "sites": [["Ge", "8b", 0.1751, 0.1542, 0], ["O", "4a", 0, 0.2404, 0.0817], ["N", "8b", 0.2083, 0.1283, 0.6508]], "relaxed_in": "r²SCAN", "starting_structure": "a measured one from the Crystallography Open Database"}, "values": {"static_permittivity": 7.1, "electronic_permittivity": 3.83, "ionic_permittivity": 3.27, "refractive_index": 1.96, "principal_refractive_indices": [1.897, 1.966, 2.01], "birefringence": 0.114, "reflectance_below_the_gap": 0.105, "electronic_polarisability_Å3_per_formula_unit": 8.0, "static_permittivity_tensor": [[6.65, 0, 0], [0, 7.06, 0], [0, 0, 7.6]], "electronic_permittivity_tensor": [[3.6, 0, 0], [0, 3.86, 0], [0, 0, 4.04]], "born_charges_e": [{"site": "Ge", "mean": 3.36, "tensor": [[3.36, -0.21, -0.19], [0.5, 3.28, 0.03], [0.22, -0.02, 3.43]]}, {"site": "O", "mean": -2.01, "tensor": [[-3.52, 0, 0], [0, -1.25, -0.02], [0, 0.03, -1.27]]}, {"site": "N", "mean": -2.35, "tensor": [[-1.6, -0.53, 0.37], [-0.61, -2.66, -0.09], [0.27, -0.16, -2.8]]}], "infrared_active_frequencies_cm-1": [144, 179, 211, 242, 249, 253, 299, 338, 350, 375, 419, 483, 483, 760, 761, 786, 817, 853, 872, 909], "permittivity_that_each_adds": [0.06, 0.08, 0.02, 0.4, 0.0, 0.22, 0.16, 0.12, 0.39, 0.16, 0.06, 0.08, 0.04, 0.35, 0.52, 0.46, 0.03, 0.1, 0.0, 0.02], "other_optical_frequencies_cm-1": [153, 252, 277, 378, 806, 831, 913], "highest_polar_longitudinal_frequency_cm-1": 961}, "measured": ["Measured on Ge2N2O (phase not stated): refractive index 1.8 (film, GeO2 layer nitrided by long ammonia anneal)."], "ground_state": {"method": "r²SCAN", "program": "our DFT code", "energy_above_hull_meV_per_atom": 4, "magnetic_order": "none"}, "notes_on_the_results": {"notes": ["Of the 3.27 that the ions add to the mean permittivity, 0.52 comes from the vibration at 761 cm⁻¹ (kinetic energy 86% N and 14% Ge), 0.46 from that at 786 cm⁻¹ (88% N and 12% Ge) and 0.40 from that at 242 cm⁻¹ (61% O, 27% Ge and 12% N). The polar vibrations' mean frequency, weighted by what each adds and taken over inverse squares, is 369 cm⁻¹. That leaves out those under 179 cm⁻¹, which together add only 0.06.", "The lowest optical vibration's kinetic energy is 61% Ge and 33% O, and the highest one's 55% N and 42% O.", "The remaining notes are on the crystal's structure and ground state.", "Only estimates put some other structures of this formula higher, so one may still be lower. They rest partly on a stored DFT result in VASP's r²SCAN, shifted by a fit to the scale of our DFT code's r²SCAN, and partly on structures that a learned potential relaxed, and DFT didn't."]}, "run_times": {"this_property": ["Our DFT code, r²SCAN DFPT Γ-point phonons, permittivity and Born charges with their ground state (10 atoms, 72 k-points, further k-points of its own for the field's response): 11 s on 16 vCPUs (AMD EPYC)."]}}